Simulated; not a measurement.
{"formula": "BaGe2", "space_group": "Pnma", "property": "dielectric response", "method": {"name": "r²SCAN perturbation theory, at 0 K", "program": "dft", "known_error": "In our tests against measurements, in r²SCAN, electronic permittivities of main-group and closed-shell compounds were typically 4% too high (65 crystals), and static ones under 20 were 4% off (85, mostly measured at room temperature)."}, "notes": ["In our tests on crystals that have gaps under 1.5 eV and no Pb or Bi, the electronic permittivity was up to 40% off.", "The indices and the reflectance, at normal incidence, hold well below the gap and above the vibrations, and the polarisability is by Clausius and Mossotti's relation. A single permittivity is a mean over directions, and the single index and the reflectance follow from the mean electronic permittivity. The principal indices are listed lowest first, and the birefringence is their spread.", "Tensors have x along a and y in the plane of a and b, and a Born tensor is that of the atom at its site's listed position, with a row for each direction of the field. An element's sites are numbered in the structure's order.", "The listed frequencies are harmonic, at Γ and transverse, with each degenerate set given once. Stability away from Γ wasn't calculated."], "caution": "Some of these results are doubtful; see the notes after them.", "structure": {"cell": {"a": 9.181, "b": 6.844, "c": 11.704}, "sites": [["Ba", "4c", 0.0137, 0.25, 0.1918], ["Ba", "4c", 0.3457, 0.25, 0.9057], ["Ge", "4c", 0.1955, 0.25, 0.4608], ["Ge", "4c", 0.422, 0.25, 0.5908], ["Ge", "8d", 0.1933, 0.0647, 0.6482]], "relaxed_in": "r²SCAN", "starting_structure": "a calculated one from the Materials Project"}, "values": {"static_permittivity": 18.7, "electronic_permittivity": 11.5, "ionic_permittivity": 7.19, "refractive_index": 3.4, "principal_refractive_indices": [3.34, 3.401, 3.445], "birefringence": 0.106, "reflectance_below_the_gap": 0.297, "electronic_polarisability_Å3_per_formula_unit": 17.1, "static_permittivity_tensor": [[19.6, 0, 0], [0, 18.4, 0], [0, 0, 18.2]], "electronic_permittivity_tensor": [[11.9, 0, 0], [0, 11.2, 0], [0, 0, 11.6]], "born_charges_e": [{"site": "Ba1", "mean": 2.99, "tensor": [[2.45, 0, 0.15], [0, 3.36, 0], [0.14, 0, 3.16]]}, {"site": "Ba2", "mean": 2.56, "tensor": [[3.09, 0, 0.51], [0, 2.25, 0], [0.07, 0, 2.33]]}, {"site": "Ge1", "mean": -1.72, "tensor": [[-1.63, 0, -0.23], [0, -1.23, 0], [-0.51, 0, -2.29]]}, {"site": "Ge2", "mean": -1.02, "tensor": [[-1.42, 0, 0.44], [0, -0.95, 0], [0.29, 0, -0.68]]}, {"site": "Ge3", "mean": -1.4, "tensor": [[-1.24, -0.37, 0.05], [0.01, -1.72, 0.36], [0.12, 0.34, -1.25]]}], "infrared_active_frequencies_cm-1": [47, 57, 65, 68, 68, 71, 76, 80, 81, 85, 90, 92, 96, 98, 101, 102, 158, 160, 168, 201, 203, 208, 217, 218, 288, 288], "permittivity_that_each_adds": [0.0, 0.09, 0.02, 0.24, 0.03, 0.44, 0.06, 0.29, 0.47, 0.47, 0.34, 0.72, 1.81, 0.03, 0.99, 1.1, 0.03, 0.0, 0.0, 0.04, 0.0, 0.02, 0.0, 0.0, 0.0, 0.0], "other_optical_frequencies_cm-1": [44, 47, 50, 51, 53, 57, 59, 60, 60, 63, 63, 64, 66, 67, 69, 71, 75, 78, 79, 80, 80, 84, 89, 91, 94, 99, 99, 104, 104, 158, 162, 167, 169, 170, 203, 204, 209, 209, 210, 218, 218, 285, 289], "highest_polar_longitudinal_frequency_cm-1": 288}, "ground_state": {"method": "r²SCAN", "program": "dft", "energy_above_hull_meV_per_atom": 0, "magnetic_order": "none"}, "notes_on_the_results": {"notes": ["The k-mesh may be coarse for the vibrations. It wasn't refined further, since a small error in their forces would change the static permittivity by under 4%.", "The least direct gap is only 0.92 eV in r²SCAN, whose gaps are usually too narrow, so the electronic permittivity and the figures that grow with it may be too large. In our tests r²SCAN's ε∞ was 7% above measurement in GaAs, but 29% in Cu₂O, whose band edge has d states.", "Of the 7.19 that the ions add to the mean permittivity, 1.81 comes from the vibration at 96 cm⁻¹ (kinetic energy 55% Ge and 45% Ba), 1.10 from that at 102 cm⁻¹ (60% Ba and 40% Ge) and 0.99 from that at 101 cm⁻¹ (54% Ge and 46% Ba). The lowest vibration that adds 0.1 or more is at 68 cm⁻¹ (88% Ba and 12% Ge), and adds 0.24. The polar vibrations' mean frequency, weighted by what each adds and taken over inverse squares, is 90 cm⁻¹.", "The lowest optical vibration's kinetic energy is 51% Ge and 49% Ba, and the highest one's 99% Ge.", "The structure's symmetry forbids piezoelectricity.", "The remaining notes are on the crystal's structure and ground state.", "At its size, the gap in r²SCAN is typically 20 to 40% too narrow, by our tests, and can be under half the real one."]}, "run_times": {"this_property": ["r²SCAN DFPT Γ-point phonons, permittivity and Born charges with their ground state (24 atoms, 36 k-points, further k-points of its own for the field's response): 10 min on 16 vCPUs (AMD EPYC)."]}}